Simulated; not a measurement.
{"material": "amorphous Ge₂₄As₁₂Te₆₄", "nominal_atomic_percent": {"As": 12.0, "Ge": 24.0, "Te": 64.0}, "how_its_cells_were_made": "A learned potential (a NEP) cooled 6 melts of about 100 atoms (starting temperature 1200 K) at 0.7 K/ps, under 0.3 GPa, and another, PET-MAD, annealed them. VASP, in r²SCAN+rVV10 without spin, then relaxed each glass's atoms and volume at 0 K. The melts were cooled under a load, which was chosen to bring six trial glasses near their measured densities. So fast a quench leaves more disorder than a real glass has, and the composition may really crystallise or unmix.", "cell": "Number 4 of 6. One cell's values scatter about the glass's.", "atoms_in_the_cell": {"As": 12, "Ge": 24, "Te": 64}, "structure": {"method": "A learned potential's quench, last relaxed in r²SCAN+rVV10 by our DFT code.", "cubic_cell_side_angstrom": 15.012, "positions_angstrom": {"As": [[0.43, 9.77, 9.16], [13.09, 6.97, 9.85], [1.98, 8.28, 14.65], [0.88, 11.0, 6.46], [1.27, 5.38, 10.69], [5.62, 7.41, 4.9], [12.65, 5.77, 2.21], [4.73, 3.7, 8.96], [4.24, 0.08, 4.67], [9.22, 7.82, 8.46], [11.85, 5.19, 13.34], [10.61, 7.45, 4.46]], "Ge": [[4.04, 8.73, 13.38], [11.1, 13.64, 1.74], [10.1, 0.29, 13.65], [8.79, 11.26, 9.56], [3.31, 10.57, 6.19], [0.38, 13.65, 0.35], [5.83, 5.08, 13.11], [1.77, 0.17, 7.51], [9.43, 0.88, 10.14], [0.87, 3.95, 8.7], [11.58, 8.61, 8.68], [4.75, 2.45, 1.84], [12.86, 2.08, 8.79], [15.0, 5.14, 14.37], [6.7, 0.24, 4.16], [9.59, 14.12, 6.61], [9.04, 11.87, 13.46], [9.49, 9.76, 1.26], [12.87, 1.38, 0.1], [9.66, 1.51, 6.16], [8.01, 8.38, 12.14], [13.16, 0.73, 6.64], [1.52, 11.22, 2.07], [2.82, 9.96, 9.93]], "Te": [[11.74, 1.44, 4.57], [6.15, 4.67, 1.55], [8.64, 7.61, 2.61], [8.25, 9.97, 7.36], [2.46, 5.71, 14.91], [4.01, 2.64, 4.32], [2.18, 11.64, 11.84], [11.72, 10.53, 2.44], [0.22, 7.75, 7.52], [6.98, 10.89, 11.45], [10.17, 2.94, 8.25], [2.66, 13.5, 1.56], [14.73, 11.14, 0.14], [6.12, 5.87, 8.59], [14.75, 6.75, 3.58], [4.05, 7.91, 10.92], [14.89, 11.48, 4.12], [0.44, 0.78, 5.37], [4.3, 6.14, 2.96], [7.51, 2.52, 5.19], [9.75, 5.55, 14.92], [4.29, 14.39, 10.75], [11.25, 10.7, 10.29], [7.79, 11.7, 0.86], [4.28, 11.31, 13.58], [2.52, 2.36, 0.59], [3.15, 0.61, 13.23], [13.35, 7.19, 14.25], [0.47, 0.01, 13.15], [10.4, 10.5, 4.98], [6.09, 1.41, 11.15], [0.8, 1.46, 9.58], [3.0, 9.1, 1.93], [2.9, 4.33, 7.18], [6.53, 9.64, 3.79], [8.04, 13.67, 8.69], [8.44, 13.23, 4.43], [6.35, 0.42, 1.54], [14.65, 3.85, 12.11], [8.21, 3.62, 13.68], [4.5, 11.63, 4.19], [14.48, 8.7, 11.37], [11.64, 13.21, 14.07], [12.07, 13.31, 7.2], [7.87, 14.43, 12.54], [11.43, 1.88, 12.02], [14.04, 3.64, 1.37], [7.46, 4.98, 10.92], [12.82, 9.06, 6.42], [10.15, 9.31, 13.74], [6.35, 7.75, 14.27], [4.35, 0.15, 7.31], [11.91, 14.69, 10.07], [13.72, 4.4, 7.2], [10.26, 1.4, 1.0], [0.7, 12.94, 8.26], [13.7, 14.72, 2.12], [4.55, 11.14, 8.37], [11.25, 4.8, 4.16], [3.43, 4.0, 11.27], [10.89, 6.26, 11.15], [9.11, 6.33, 6.33], [0.3, 4.4, 4.85], [3.21, 7.96, 5.89]]}}, "density": {"method": "The volume that VASP's r²SCAN+rVV10 gave after the learned potential's quench.", "known_error": "It was about 4% under the measured density in 32 chalcogenide glasses and films.", "g_per_cm3": 5.3}, "thermal_conductivity": {"method": "Calculated by the harmonic theory of Allen and Feldman, in r²SCAN+rVV10 without spin, by our plane-wave PAW DFT code. That relaxed the cell's atoms again at its volume, to 0.003 eV/Å, and found its force constants by perturbation theory, at 300 eV and Γ. They were interpolated to 4×4×4 wavevectors. The long-ranged forces of the Born charges are left out in this cell, where the filled and empty levels at that k-point, which may be a defect's, lie within 0.5 eV, and the levels there are smeared by 0.05 eV. A mode's diffusivity sums its couplings to the others by the heat flux, and we gave that sum's delta function a Gaussian's standard deviation of 0.29 meV, which is four spacings of the lower half of the modes. The modes have Bose–Einstein statistics, and the structure is frozen at every temperature. Anharmonicity, the long free paths of sound waves, any electrons' heat and a film's interfaces are left out.", "known_error": "It usually reads low, and it failed its check on changes. For about 35 chalcogenide glasses and films at room temperature, it gave a median of about 0.75 of the measured value, and 0.6 to 1.15 for eight in ten. Most bulk selenides read about 0.7, as did Ge₂Sb₂Te₅, the best-measured film, while one laboratory's films and two Te-rich glasses mostly read high. It followed the changes among bulk Ge–Ga–Se glasses, but among like tellurides it did worse than assuming none. Other temperatures are unchecked, and many such glasses soften or crystallise below 600 K.", "at_300_k_w_per_m_k": 0.129, "along_x_y_and_z_at_300_k_w_per_m_k": [0.128, 0.121, 0.137], "by_temperature_w_per_m_k": {"100 K": 0.121, "150 K": 0.126, "200 K": 0.127, "250 K": 0.128, "300 K": 0.129, "400 K": 0.129, "500 K": 0.129, "600 K": 0.129}}, "run_times": ["r²SCAN+rVV10 relaxation, perturbation theory and Allen–Feldman sums in our DFT code (100 atoms): 2,677 s on 16 vCPUs (AMD EPYC)."]}